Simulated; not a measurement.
{"series": "Capture at the levels of Au_Ti in rutile TiO₂", "what_changes": "the charge", "about": "These values are gathered from the members' own records, and the series may have further members that aren't given here. A pair of members is compared in the methods that have both. The methods disagree on it if two put it in opposite orders, each by more than any stated margin, and it's otherwise too close to tell if one is within that margin. Signs are counted likewise. A percentage is null where the mean size is within the margin. Agreement between methods doesn't show that they're right.", "quantities": [{"quantity": "the level above the valence band, in eV", "methods_and_checks": ["DFT, in supercells of 120 to 224 sites, with the screened hybrid HSE06, r²SCAN with 1/ε∞ of exact exchange (DD-r²SCAN), the middle-range hybrid HISS and plain r²SCAN. Each has its own band edges and its own curves, along the line between the two charges' minima. A small v is a vacancy. HSE06's levels passed their lab check, missing 55 measured ones, mostly in Si, Ge and GaN, by 0.13 eV on average (10% of the gap), while HISS's and r²SCAN's failed it. HSE06's differences within a host missed by 0.14 eV, nearly their own mean size, its only three in oxides were about 0.4 eV too shallow, and no gate oxide or silicon nitride was checked."], "members": [{"member": "(+1/0)", "note": "0 is never the stable charge. Its own record has further notes. ", "HSE06": 1.76, "DD-r²SCAN": 1.77, "HISS": 2.17, "r²SCAN": 1.15}, {"member": "(-1/-2)", "note": "Its own record has further notes. ", "HSE06": 2.31, "DD-r²SCAN": 2.3, "HISS": 2.83, "r²SCAN": 1.62}, {"member": "(-2/-3)", "note": "Its own record has further notes. ", "HSE06": 2.52, "DD-r²SCAN": 2.56, "HISS": 3.27, "r²SCAN": 1.69}], "agreement": {"margin": 0.03, "all methods": {"on_each_member's_sign": {"disagree": 0}, "on_each_pair's_order": {"disagree": 0}}, "DD-r²SCAN against HSE06": {"on_each_member's_sign": {"disagree": 0}, "on_each_pair's_order": {"disagree": 0}, "mean_difference": 0.0133, "mean_absolute_difference_as_percent_of_the_mean_size": 0.9, "mean_absolute_difference_in_changes_between_members_as_percent_of_their_mean_size": 6.6}, "HISS against HSE06": {"on_each_member's_sign": {"disagree": 0}, "on_each_pair's_order": {"disagree": 0}, "mean_difference": 0.56, "mean_absolute_difference_as_percent_of_the_mean_size": 25.5, "mean_absolute_difference_in_changes_between_members_as_percent_of_their_mean_size": 44.7}, "r²SCAN against HSE06": {"on_each_member's_sign": {"disagree": 0}, "on_each_pair's_order": {"disagree": 0}, "mean_difference": -0.71, "mean_absolute_difference_as_percent_of_the_mean_size": 32.3, "mean_absolute_difference_in_changes_between_members_as_percent_of_their_mean_size": 28.9}}}, {"quantity": "the mean of the two charges' relaxation energies, in eV"}, {"quantity": "the classical barrier to capturing an electron, in eV, where the level is in the gap and the curves give one under 2.5", "methods_and_checks": ["DFT, in supercells of 120 to 224 sites, with the screened hybrid HSE06, r²SCAN with 1/ε∞ of exact exchange (DD-r²SCAN), the middle-range hybrid HISS and plain r²SCAN. Each has its own band edges and its own curves, along the line between the two charges' minima. A small v is a vacancy. These missed their lab check: half of 16 in HSE06 were 0.12 to 2.3 eV where the measured activation energy is under 0.09, so a high one doesn't show that the real capture is slow."], "members": [{"member": "(+1/0)", "note": "0 is never the stable charge. Its own record has further notes. HSE06's, DD-r²SCAN's, HISS's and r²SCAN's rest on an extended curve.", "HSE06": 0.09, "r²SCAN": 0.02}, {"member": "(-1/-2)", "note": "Its own record has further notes. HSE06's, DD-r²SCAN's and HISS's rest on an extended curve.", "HSE06": 0.0, "DD-r²SCAN": 0.02, "HISS": 0.0, "r²SCAN": 0.01}, {"member": "(-2/-3)", "note": "Its own record has further notes. ", "HSE06": 0.02, "DD-r²SCAN": 0.04, "HISS": 0.0, "r²SCAN": 0.0}]}, {"quantity": "the classical barrier to capturing a hole, in eV, where the level is in the gap and the curves give one under 2.5", "methods_and_checks": ["DFT, in supercells of 120 to 224 sites, with the screened hybrid HSE06, r²SCAN with 1/ε∞ of exact exchange (DD-r²SCAN), the middle-range hybrid HISS and plain r²SCAN. Each has its own band edges and its own curves, along the line between the two charges' minima. A small v is a vacancy. These missed their lab check: half of 16 in HSE06 were 0.12 to 2.3 eV where the measured activation energy is under 0.09, so a high one doesn't show that the real capture is slow."], "members": [{"member": "(+1/0)", "note": "0 is never the stable charge. Its own record has further notes. ", "r²SCAN": 0.03}, {"member": "(-1/-2)", "note": "Its own record has further notes. "}, {"member": "(-2/-3)", "note": "Its own record has further notes. HSE06's rests on an extended curve."}]}]}